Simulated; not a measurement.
{"series": "Selective deposition: a layer of each inhibitor on amorphous Si₃N₄ with 4.3 F and 4.3 NH per nm²", "what_changes": "the inhibitor", "about": "These values are gathered from the members' own records, and the series may have further members that aren't given here. A pair of members is compared in the methods that have both. The methods disagree on it if two put it in opposite orders, each by more than any stated margin, and it's otherwise too close to tell if one is within that margin. Signs are counted likewise. A percentage is null where the mean size is within the margin. Agreement between methods doesn't show that they're right.", "quantities": [{"quantity": "the energy of adding the first molecule, in eV", "methods_and_checks": ["Plane-wave PAW DFT on slabs in the DFT code, with no zero-point terms. Learned potentials proposed the packings, r²SCAN+rVV10 relaxed them, and any other method is a single point on those. Each energy is that of its own equation, and the full layer is by our own criterion. A lower packing may exist. This method's transition states missed our check against measurements: r²SCAN+rVV10 put 18 of 19, mostly of small molecules on silicon and metals, lower against the gas than experiments do, and was off by 0.38 eV on average (76% of their mean size, or 3.7 decades in a rate at 250 °C), and rev-vdW-DF2 by 0.30 eV (59%). A second check judged r²SCAN+rVV10's mean errors by pass marks that we fixed beforehand. Its measurements are mostly of small molecules, and its desorptions mostly of weakly bound ones, near 200 K. The 55 free-energy barriers to desorption from metals were 22% off, mostly too high, which passes, but is no better than guessing one value for all (rev-vdW-DF2 was 30% off, mostly too low, and misses). Without Au and Ag r²SCAN+rVV10's error is 32%, which would miss. The 31 on bare oxides and graphite were 18% off, which passes (rev-vdW-DF2 was 29% off, and misses). The 20 prefactors of desorption were 1.5 decades off, mostly too high, which only just passes, but is no better than guessing one value for all. The 16 free-energy barriers to a first reaction on metals were 26% off, mostly too low, which misses (rev-vdW-DF2 was 26% off, mostly too low, and misses). The 14 free-energy barriers to a layer's decomposition on metals were 51% off, mostly too high, which misses, and is no better than guessing one value for all (rev-vdW-DF2 was 50% off, and misses). The worst was four times too high, in a perfect layer that left its fragments no free site, and 3 more layers gave no value. The 10 chances that a precursor reacts at a collision were 4.2 decades off, too high in 8, which misses, and is no better than guessing one value for all (rev-vdW-DF2 was 4.0 decades off, too high in 8, and misses). About half of those references are our estimates from the dose that saturates a face, whereas the calculation is for its best site. The 12 chances that H₂ or CH₄ reacts at a collision with a metal were 1.6 decades off, too high in 12, which passes (rev-vdW-DF2 was 1.0 decades off, too high in 10, and passes). The 43 full layers' densities were 27% off, which misses. On metals the outcome was right for 42 of 43 molecules that react on heating, and 18 of 27 that leave whole, which misses. Another 5 of its slowest cases hadn't ended. No rate was checked for a precursor of Mo, Ru or Hf, on a native oxide, or for any precursor on a layer. These are calculated steps on ideal slabs, and no forecast of whether or where a film grows, even where the methods agree. A rule that we built on such steps called 22 of 50 published cases of selective deposition rightly (44%), where always saying “no selectivity” gets 25."], "members": [{"member": "BuSH [butanethiol]", "note": "BuSH → C₄H₉S* + H*, up to 1.7 per nm². Each opens a bond of the face's. Its own record lists a doubt.", "r²SCAN+rVV10": -1.67, "rev-vdW-DF2": -1.41, "optB88-vdW": -1.62, "HSE06-D3(BJ)": -1.76, "ωB97M-V": -1.66}, {"member": "SiMe₃(NMe₂) [(dimethylamino)trimethylsilane]", "note": "SiMe₃(NMe₂) → SiC₃H₉* + C₂H₆N*, up to 0.9 per nm². Each opens a bond of the face's. Its own record lists a doubt.", "r²SCAN+rVV10": -0.82, "rev-vdW-DF2": -0.73, "optB88-vdW": -0.99, "HSE06-D3(BJ)": -0.87, "ωB97M-V": -0.89}, {"member": "aniline", "note": "aniline → C₆H₆N* + H*, up to 3.4 per nm². Each opens a bond of the face's. Its own record lists a doubt.", "r²SCAN+rVV10": -1.58, "rev-vdW-DF2": -1.33, "optB88-vdW": -1.51, "HSE06-D3(BJ)": -1.66, "ωB97M-V": -1.62}], "agreement": {"margin": 0.03, "all methods": {"on_each_member's_sign": {"agree": 3, "disagree": 0}, "on_each_pair's_order": {"agree": 3, "disagree": 0}}, "rev-vdW-DF2 against r²SCAN+rVV10": {"on_each_member's_sign": {"agree": 3, "disagree": 0}, "on_each_pair's_order": {"agree": 3, "disagree": 0}, "mean_difference": 0.2, "mean_absolute_difference_as_percent_of_the_mean_size": 14.7, "mean_absolute_difference_in_changes_between_members_as_percent_of_their_mean_size": 20.0}, "optB88-vdW against r²SCAN+rVV10": {"on_each_member's_sign": {"agree": 3, "disagree": 0}, "on_each_pair's_order": {"agree": 3, "disagree": 0}, "mean_difference": -0.0167, "mean_absolute_difference_as_percent_of_the_mean_size": 7.1, "mean_absolute_difference_in_changes_between_members_as_percent_of_their_mean_size": 28.2}, "HSE06-D3(BJ) against r²SCAN+rVV10": {"on_each_member's_sign": {"agree": 3, "disagree": 0}, "on_each_pair's_order": {"agree": 3, "disagree": 0}, "mean_difference": -0.0733, "mean_absolute_difference_as_percent_of_the_mean_size": 5.4, "mean_absolute_difference_in_changes_between_members_as_percent_of_their_mean_size": 4.7}, "ωB97M-V against r²SCAN+rVV10": {"on_each_member's_sign": {"agree": 3, "disagree": 0}, "on_each_pair's_order": {"agree": 3, "disagree": 0}, "mean_difference": -0.0333, "mean_absolute_difference_as_percent_of_the_mean_size": 2.9, "mean_absolute_difference_in_changes_between_members_as_percent_of_their_mean_size": 9.4}}}, {"quantity": "the mean energy of adding a molecule, up to the full layer, in eV", "methods_and_checks": ["Plane-wave PAW DFT on slabs in the DFT code, with no zero-point terms. Learned potentials proposed the packings, r²SCAN+rVV10 relaxed them, and any other method is a single point on those. Each energy is that of its own equation, and the full layer is by our own criterion. A lower packing may exist. This method's transition states missed our check against measurements: r²SCAN+rVV10 put 18 of 19, mostly of small molecules on silicon and metals, lower against the gas than experiments do, and was off by 0.38 eV on average (76% of their mean size, or 3.7 decades in a rate at 250 °C), and rev-vdW-DF2 by 0.30 eV (59%). A second check judged r²SCAN+rVV10's mean errors by pass marks that we fixed beforehand. Its measurements are mostly of small molecules, and its desorptions mostly of weakly bound ones, near 200 K. The 55 free-energy barriers to desorption from metals were 22% off, mostly too high, which passes, but is no better than guessing one value for all (rev-vdW-DF2 was 30% off, mostly too low, and misses). Without Au and Ag r²SCAN+rVV10's error is 32%, which would miss. The 31 on bare oxides and graphite were 18% off, which passes (rev-vdW-DF2 was 29% off, and misses). The 20 prefactors of desorption were 1.5 decades off, mostly too high, which only just passes, but is no better than guessing one value for all. The 16 free-energy barriers to a first reaction on metals were 26% off, mostly too low, which misses (rev-vdW-DF2 was 26% off, mostly too low, and misses). The 14 free-energy barriers to a layer's decomposition on metals were 51% off, mostly too high, which misses, and is no better than guessing one value for all (rev-vdW-DF2 was 50% off, and misses). The worst was four times too high, in a perfect layer that left its fragments no free site, and 3 more layers gave no value. The 10 chances that a precursor reacts at a collision were 4.2 decades off, too high in 8, which misses, and is no better than guessing one value for all (rev-vdW-DF2 was 4.0 decades off, too high in 8, and misses). About half of those references are our estimates from the dose that saturates a face, whereas the calculation is for its best site. The 12 chances that H₂ or CH₄ reacts at a collision with a metal were 1.6 decades off, too high in 12, which passes (rev-vdW-DF2 was 1.0 decades off, too high in 10, and passes). The 43 full layers' densities were 27% off, which misses. On metals the outcome was right for 42 of 43 molecules that react on heating, and 18 of 27 that leave whole, which misses. Another 5 of its slowest cases hadn't ended. No rate was checked for a precursor of Mo, Ru or Hf, on a native oxide, or for any precursor on a layer. These are calculated steps on ideal slabs, and no forecast of whether or where a film grows, even where the methods agree. A rule that we built on such steps called 22 of 50 published cases of selective deposition rightly (44%), where always saying “no selectivity” gets 25."], "members": [{"member": "BuSH [butanethiol]", "note": "BuSH → C₄H₉S* + H*, up to 1.7 per nm². Each opens a bond of the face's. Its own record lists a doubt.", "r²SCAN+rVV10": -1.39, "rev-vdW-DF2": -1.23, "optB88-vdW": -1.4, "HSE06-D3(BJ)": -1.48, "ωB97M-V": -1.39}, {"member": "SiMe₃(NMe₂) [(dimethylamino)trimethylsilane]", "note": "SiMe₃(NMe₂) → SiC₃H₉* + C₂H₆N*, up to 0.9 per nm². Each opens a bond of the face's. Its own record lists a doubt.", "r²SCAN+rVV10": -0.82, "rev-vdW-DF2": -0.73, "optB88-vdW": -0.99, "HSE06-D3(BJ)": -0.87, "ωB97M-V": -0.89}, {"member": "aniline", "note": "aniline → C₆H₆N* + H*, up to 3.4 per nm². Each opens a bond of the face's. Its own record lists a doubt.", "r²SCAN+rVV10": -1.26, "rev-vdW-DF2": -1.07, "optB88-vdW": -1.31, "HSE06-D3(BJ)": -1.26, "ωB97M-V": -1.32}], "agreement": {"margin": 0.03, "all methods": {"on_each_member's_sign": {"agree": 3, "disagree": 0}, "on_each_pair's_order": {"agree": 3, "disagree": 0}}, "rev-vdW-DF2 against r²SCAN+rVV10": {"on_each_member's_sign": {"agree": 3, "disagree": 0}, "on_each_pair's_order": {"agree": 3, "disagree": 0}, "mean_difference": 0.147, "mean_absolute_difference_as_percent_of_the_mean_size": 12.7, "mean_absolute_difference_in_changes_between_members_as_percent_of_their_mean_size": 17.5}, "optB88-vdW against r²SCAN+rVV10": {"on_each_member's_sign": {"agree": 3, "disagree": 0}, "on_each_pair's_order": {"agree": 3, "disagree": 0}, "mean_difference": -0.0767, "mean_absolute_difference_as_percent_of_the_mean_size": 6.6, "mean_absolute_difference_in_changes_between_members_as_percent_of_their_mean_size": 28.1}, "HSE06-D3(BJ) against r²SCAN+rVV10": {"on_each_member's_sign": {"agree": 3, "disagree": 0}, "on_each_pair's_order": {"agree": 3, "disagree": 0}, "mean_difference": -0.0467, "mean_absolute_difference_as_percent_of_the_mean_size": 4.0, "mean_absolute_difference_in_changes_between_members_as_percent_of_their_mean_size": 15.8}, "ωB97M-V against r²SCAN+rVV10": {"on_each_member's_sign": {"agree": 3, "disagree": 0}, "on_each_pair's_order": {"agree": 3, "disagree": 0}, "mean_difference": -0.0433, "mean_absolute_difference_as_percent_of_the_mean_size": 3.7, "mean_absolute_difference_in_changes_between_members_as_percent_of_their_mean_size": 12.3}}}]}